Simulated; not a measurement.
{"formula": "Y2MoO6", "space_group": "I4_1/acd", "property": "relaxed structure and formation energy", "method": {"name": "r²SCAN", "program": "dft", "known_error": "On oxides and halides in our tests, it missed measured formation enthalpies by 0.07 eV per atom and volumes by 1% on average. Its competing phases and elements may have used one too. Put on one zero, their energies agreed within 0.13 meV per atom in nine of ten, but about one magnetic run in fifty ended in another state."}, "notes": ["A learned potential took the relaxation's first steps, and DFT finished it. No distortion of lower symmetry was looked for, except any that an order of spins or orbitals brings, so the crystal may be unstable against one.", "The hull is built from a list of measured and predicted phases of these elements, in the same method. Most of those were relaxed by a learned potential and then loosely by DFT, which in a few left the potential's cell as it was.", "In our tests the cohesive energies of 22 transition metals missed by 0.4 eV per atom on average, and a compound carries its elements' errors in proportion.", "A label such as O1 counts that element's sites, in the structure's order.", "The formation energy is relative to hcp Y (ferromagnetic in r²SCAN, unlike the real metal; the moments lower that metal by about 40 meV per Y atom), bcc Mo and O₂ molecules.", "The gap in r²SCAN is typically 20 to 30% too narrow, by our tests."], "structure": {"origin_choice": 2, "cell": {"a": 5.474, "c": 30.93}, "sites": [["Y", "16d", 0, 0.25, 0.0366], ["Mo", "8a", 0, 0.25, 0.375], ["O", "16e", 0.2424, 0, 0.25], ["O", "32g", 0.1738, 0.0716, 0.8377]], "relaxed_in": "r²SCAN", "before_relaxation": {"source": "a guess, made by putting other elements into another crystal's structure, and relaxing or resizing it with learned potentials", "space_group": "I4_1/acd", "origin_choice": 2, "cell": {"a": 5.491, "c": 30.823}, "sites": [["Y", "16d", 0, 0.25, 0.0367], ["Mo", "8a", 0, 0.25, 0.375], ["O", "16e", 0.2414, 0, 0.25], ["O", "32g", 0.1721, 0.0708, 0.8376]]}}, "values": {"formation_energy_eV_per_atom": -3.192, "energy_above_hull_meV_per_atom": 18, "cohesive_energy_eV_per_atom": 6.63, "band_gap_eV": 2.72, "gap_is_direct": false, "least_direct_gap_eV": 2.83, "density_g_per_cm3": 5.3, "volume_Å3_per_atom": 12.87, "magnetic_order": "none", "dimensions_of_bonding": 3, "is_polar": false, "nearest_neighbours_Å": {"Mo–O": 1.79, "Y–O": 2.22}, "neighbours": {"Y": "8 O (4 at 2.22 to 2.27 and 4 at 2.55 to 2.58 Å)", "Mo": "4 O at 1.79 Å [MoO₄ tetrahedron, angles 100 to 115°]", "O1": "4 Y (2 at 2.22 and 2 at 2.27 Å)", "O2": "1 Mo at 1.79 Å and 2 Y at 2.55 and 2.58 Å"}, "shortest_distances_of_other_pairs_Å": {"Y–Y": 3.55, "Y–Mo": 3.87, "Mo–Mo": 3.87}, "lowest_mixture_of_other_formulas": [{"formula": "Y6MoO12", "space_group": "R-3", "share_of_atoms": 0.528, "formation_energy_eV_per_atom": -3.559, "structure_is_by_analogy": true}, {"formula": "Y2Mo3O12", "space_group": "C2/c", "share_of_atoms": 0.472, "formation_energy_eV_per_atom": -2.729, "structure_is_by_analogy": true}], "energy_above_that_mixture_meV_per_atom": -25}, "measured": ["Measured on Y2MoO6 (C2/c): volume 12.70 Å³/atom (diffraction)."], "notes_on_the_results": {"notes": ["Through its 8 O, Y shares edges with 8 Y, and corners with 4 Mo. Through its 4 O, Mo shares corners with 8 Y.", "The crystal lies 18 meV per atom above another structure of this formula, a measured one (COD 1533443) in space group C2/c. That structure has a formation energy of −3.210 eV per atom and 12.7 Å³ per atom, and is listed with 36 atoms in its primitive cell. On its own mesh of k-points, that structure's gap is 2.4 eV in r²SCAN.", "The relaxed crystal is itself among the listed phases, one built by analogy with a form of Pr₂MoO₆.", "No moments survive from a start with parallel spins.", "The band gap is indirect, from the zone-boundary point k = (0.5, 0, 0.5) to Γ. The least direct gap lies at Γ. Here k is in the reciprocal axes of the conventional cell."]}, "run_times": {"relaxation_and_ground_state": ["The learned potential PET-MAD, first guess at the structure, which DFT may not use (36 atoms): 11 s on 4 vCPUs (Intel Xeon).", "r²SCAN single point (36 atoms, 25 k-points, spin-polarised): 26 s on 4 vCPUs (AMD EPYC).", "r²SCAN single point (36 atoms, 100 k-points): 12 s on 16 vCPUs (AMD EPYC).", "r²SCAN relaxation (36 atoms, 25 k-points, 6 steps): 17 s on 16 vCPUs (AMD EPYC).", "r²SCAN single point with band energies, 3 runs (36 atoms, 25 k-points): from 10 s (bands at 18 k-points) to 14 s (bands at 28 k-points) on 16 vCPUs (AMD EPYC), summing to 37 s.", "Together these used 20 vCPU-minutes."]}}